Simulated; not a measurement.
{"formula": "KSrMnBr5", "space_group": "C2/c", "property": "relaxed structure and formation energy", "method": {"name": "r²SCAN+U+rVV10 (U = 1.7 eV on Mn)", "program": "dft", "known_error": "On oxides and halides with a U in our tests, it missed measured formation enthalpies by 0.03 eV per atom and volumes by 2% on average. Its competing phases and elements may have used any of our builds. Put on one zero, their energies agreed within 0.13 meV per atom in nine of ten, but about one magnetic run in fifty ended in another state."}, "notes": ["A learned potential took the relaxation's first steps, and DFT finished it. No distortion of lower symmetry was looked for, except any that an order of spins or orbitals brings, so the crystal may be unstable against one.", "The hull is built from a list of measured and predicted phases of these elements, in the same method. Most of those were relaxed by a learned potential and then loosely by DFT, which in a few left the potential's cell as it was.", "The energies of the metals with a U, and of O₂, F₂ and Cl₂, each have a shift that is fitted to measured formation enthalpies.", "A label such as Br1 counts that element's sites, in the structure's order.", "The formation energy is relative to bcc K, fcc Sr (ferromagnetic in r²SCAN+rVV10, unlike the real metal; the moments lower that metal by about 8 meV per Sr atom), Mn's fitted energy and solid Br₂.", "Our list of phases has no other structure of this formula, so none was compared.", "In our tests on five chlorides and bromides, the gap in r²SCAN with a U was up to 1.5 eV too narrow.", "r²SCAN+U+rVV10 can choose the wrong magnetic order, or give one to a crystal that really has none."], "caution": "Some of these results are doubtful; see the notes after them.", "values": {"formation_energy_eV_per_atom": -1.814, "energy_above_hull_meV_per_atom": 80, "band_gap_eV": 4.26, "gap_is_direct": true, "least_direct_gap_eV": 4.26, "density_g_per_cm3": 3.34, "volume_Å3_per_atom": 36.14, "magnetic_order": "ferromagnetic", "kind_of_order_is_decided_in_this_method": false, "net_moment_μB_per_formula_unit": 5.0, "dimensions_of_bonding": 3, "is_polar": false, "nearest_neighbours_Å": {"Mn–Br": 2.51, "Sr–Br": 2.93, "K–Br": 3.19}, "neighbours": {"K": "5 Br (1 at 3.19, 2 at 3.27 and 2 at 3.36 Å)", "Sr": "6 Br (2 at 2.93, 2 at 3.06 and 2 at 3.09 Å) [SrBr₆ octahedron, angles 82 to 98°]", "Mn": "4 Br (2 at 2.51 and 2 at 2.53 Å) [MnBr₄ tetrahedron, angles 104 to 115°]", "Br1": "2 Sr at 2.93 Å and 1 K at 3.19 Å", "Br2": "1 Mn at 2.51 Å, 1 Sr at 3.06 Å and 1 K at 3.27 Å", "Br3": "1 Mn at 2.53 Å, 1 Sr at 3.09 Å and 1 K at 3.36 Å"}, "lowest_mixture_of_other_formulas": [{"formula": "KSr2Br5", "space_group": "P2_1/c", "share_of_atoms": 0.5, "formation_energy_eV_per_atom": -2.334, "structure_is_from": "the Materials Project"}, {"formula": "KMnBr3", "space_group": "Pnma", "share_of_atoms": 0.312, "formation_energy_eV_per_atom": -1.572, "structure_is_from": "the Materials Project"}, {"formula": "MnBr2", "space_group": "P-3m1", "share_of_atoms": 0.188, "formation_energy_eV_per_atom": -1.259, "structure_is_from": "the Materials Project"}], "energy_above_that_mixture_meV_per_atom": 80}, "structure": {"cell": {"a": 9.45, "b": 12.79, "c": 10.339, "beta": 112.25}, "sites": [["K", "4e", 0, 0.3571, 0.25], ["Sr", "4a", 0, 0, 0], ["Mn", "4e", 0, 0.6817, 0.25], ["Br", "4e", 0, 0.1075, 0.25], ["Br", "8f", 0.1387, 0.2075, 0.6361], ["Br", "8f", 0.1678, 0.4344, 0.9466]], "relaxed_in": "r²SCAN+U+rVV10 (U = 1.7 eV on Mn)", "before_relaxation": {"source": "a calculated one from the Alexandria database", "space_group": "C2/c", "cell": {"a": 9.723, "b": 12.943, "c": 10.797, "beta": 113.15}, "sites": [["K", "4e", 0, 0.3491, 0.25], ["Sr", "4a", 0, 0, 0], ["Mn", "4e", 0, 0.6812, 0.25], ["Br", "4e", 0, 0.0984, 0.25], ["Br", "8f", 0.1285, 0.2095, 0.6358], ["Br", "8f", 0.1672, 0.4376, 0.9318]]}}, "notes_on_the_results": {"notes": ["The lowest orders that were compared lie within 1 meV per magnetic atom of each other, so in this method the crystal would order only below about 10 K, if at all, unless other pairs of spins couple more strongly.", "Through its 6 Br, Sr shares corners with 2 Sr (Sr–Br–Sr 124°) and 4 Mn. Through its 4 Br, Mn shares corners with 4 Sr. That count leaves out K.", "The magnetic order is undecided, since the lowest states are too close to rank with confidence.", "The gap depends on the order: in r²SCAN+U+rVV10 and on the same k-points, another state, with opposed spins and no net moment, has a gap that is 0.26 eV wider.", "Occupations of the d shells' natural orbitals, out of 1 for each spin, with U = 1.7 eV on Mn: Mn, majority 1.00 × 5 and minority 0.08, 0.07 × 2, 0.04, 0.03.", "The band gap is direct, at Γ. Both edges of the gap belong to the majority spin."]}, "run_times": {"relaxation_and_ground_state": ["The learned potential PET-OMat, first guess at the structure, which DFT may not use (16 atoms): 11 s on 4 vCPUs (AMD EPYC).", "r²SCAN+U+rVV10 single point, 13 runs (spin-polarised): from 7 s to 25 s (both of those: 32 atoms, 12 k-points, light settings) on 16 vCPUs, summing to 2.9 min.", "r²SCAN+U+rVV10 single point (16 atoms, 16 k-points, spin-polarised, light settings): 19 s on 4 vCPUs (Intel Xeon).", "r²SCAN+U+rVV10 relaxation, 3 runs (16 atoms, spin-polarised): from 17 s to 38 s (both of those: 84 k-points, 2 steps) on 16 vCPUs, summing to 82 s.", "r²SCAN+U+rVV10 single point with band energies, 2 runs (16 atoms, 84 k-points, spin-polarised): 18 s (bands at 54 k-points) and 23 s (bands at 5 k-points) on 16 vCPUs.", "Together these used 81 vCPU-minutes."]}}